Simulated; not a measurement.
{"formula": "CaLaY2Fe", "space_group": "P4/mmm", "property": "electric field gradients and quadrupole couplings", "method": {"name": "r²SCAN", "program": "dft", "known_error": "In our tests on 74 crystals, none a known magnet or with a U, 83 quadrupole couplings lay typically 10% from the measured ones, but small ones can be far off, and in four salts with nearly degenerate d orbitals Fe's Mössbauer splittings were mostly 1.6 to 3 times too large."}, "notes": ["The gradients are for atoms at rest. Vzz is the tensor's principal value of largest size. A coupling is the size of eQVzz/h, for the isotope's tabulated quadrupole moment Q (Stone, IAEA, INDC(NDS)-0833, 2021).", "The remaining notes are on the crystal's structure and ground state.", "r²SCAN puts the magnetic metals Cr, Fe and Co too low in energy beside many of their compounds, so one that has been made can seem unstable, most of all where that element is among its competing phases.", "r²SCAN can give a metal moments that are too large, or that the real one lacks, and can choose the wrong order."], "caution": "Some of these results are doubtful; see the notes after them.", "structure": {"cell": {"a": 5.484, "c": 5.434}, "sites": [["Ca", "1a", 0, 0, 0], ["La", "1c", 0.5, 0.5, 0], ["Y", "2e", 0, 0.5, 0.5], ["Fe", "1d", 0.5, 0.5, 0.5]], "relaxed_in": "r²SCAN", "starting_structure": "a calculated one from the Alexandria database"}, "values": {"sites": {"Ca": {"Vzz_1e21_V_per_m2": 0.28, "asymmetry": 0.95, "isotope": "43Ca", "quadrupole_coupling_size_MHz": 0.276, "highest_NQR_line_MHz": 0.053}, "La": {"Vzz_1e21_V_per_m2": -3.65, "asymmetry": 0.83, "Vzz_axis": "at right angles to c", "isotope": "139La", "quadrupole_coupling_size_MHz": 18.2, "highest_NQR_line_MHz": 3.61}, "Y": {"Vzz_1e21_V_per_m2": -11.8, "asymmetry": 0.03}, "Fe": {"Vzz_1e21_V_per_m2": -2.22, "asymmetry": 0.27}}}, "ground_state": {"method": "r²SCAN", "program": "dft", "energy_above_hull_meV_per_atom": 180, "magnetic_order": "antiferromagnetic"}, "notes_on_the_results": {"notes": ["At Ca, Y and Fe, a coarser mesh of k-points may change the gradient by up to a quarter, or by 0.04 × 10²¹ V/m² where it is small.", "The gradients are those of the magnetic state, whose order, uneven filling of the orbitals or slight distortion can give a site a gradient or an asymmetry that the structure's symmetry forbids. Where it makes a site's atoms differ, the largest is given. Vzz runs from −11.8 to −6.5 at Y. An NQR line leaves out the hyperfine field of that order, which would split it.", "Where the asymmetry is near 1, Vzz's sign and axis say little.", "The remaining notes are on the crystal's structure and ground state.", "In its magnetic order, a distortion strains the crystal by up to 1.6%, which is averaged out in the structure that is given."]}, "run_times": {"this_property": ["r²SCAN single point with electric field gradients, 2 runs (10 atoms, spin-polarised): 49 s (600 k-points) and 89 s (1,296 k-points) on 16 vCPUs (AMD EPYC)."]}}